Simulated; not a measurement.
{"formula": "Bi2O3", "space_group": "P31c", "property": "phonon spectrum", "method": {"name": "harmonic phonons by finite displacements in r²SCAN", "program": "The DFT code for the forces and phonopy 4.13 for the interpolation, with our own scripts for the force constants and sums", "known_error": "In our tests of r²SCAN on insulators without moments, the highest optical frequency at Γ, without any longitudinal shift, was typically 1.3% from the measured one (91 crystals) and the entropy at 298 K 1.2% (62), with nine in ten within about 6 and 4%, but one soft polar mode was 30% too low."}, "notes": ["The force constants are from frozen waves at 4 distinct wavevectors, on a superlattice that is at least 12 Å across.", "The LO–TO splitting is from Born charges and ε∞ found by perturbation theory with r²SCAN.", "The optical frequencies at Γ are without the shift of the longitudinal modes.", "The sums over the modes are given whether or not the crystal survives to each temperature, and leave out anharmonicity and thermal expansion.", "An instability between the calculated wavevectors could be missed, as could a weak one to a uniform strain.", "The Debye temperature is that of a Debye spectrum with the same mean frequency, and can lie far from the usual one, which rests on the sound waves.", "Wavevectors q are in the reciprocal axes of the conventional cell.", "The vibrations are calculated without spin–orbit coupling, which can shift them with such heavy atoms.", "The remaining notes are on the crystal's structure and ground state.", "With spin–orbit coupling a gap in r²SCAN is usually too narrow, so it needn't be nearer the real one than the gap without."], "caution": "Some of these results are doubtful; see the notes after them.", "values": {"has_imaginary_modes": false, "highest_frequency_cm-1": 612, "optical_frequencies_at_gamma_cm-1": [17, 57, 57, 64, 64, 70, 70, 79, 79, 85, 89, 102, 108, 108, 110, 110, 113, 133, 138, 139, 139, 159, 159, 169, 169, 210, 210, 215, 240, 244, 244, 254, 254, 284, 284, 297, 297, 326, 326, 338, 348, 348, 348, 383, 441, 441, 457, 461, 461, 463, 480, 508, 543, 543, 560, 566, 566], "highest_longitudinal_frequency_at_gamma_cm-1": 612, "frequencies_at_zone_boundary_cm-1": {"M": [15, 37, 38, 47, 49, 52, 59, 62, 69, 74, 74, 80, 83, 92, 96, 102, 110, 113, 121, 123, 131, 131, 136, 143, 154, 159, 164, 188, 206, 206, 225, 232, 255, 256, 268, 281, 285, 290, 295, 312, 328, 335, 335, 343, 348, 360, 379, 418, 423, 446, 461, 466, 497, 506, 532, 544, 546, 566, 572, 609], "A": [35, 35, 35, 35, 55, 55, 55, 55, 59, 59, 71, 71, 71, 71, 86, 86, 103, 103, 135, 135, 135, 135, 156, 156, 159, 159, 159, 159, 218, 218, 223, 223, 223, 223, 280, 280, 280, 280, 295, 295, 353, 353, 361, 361, 361, 361, 431, 431, 446, 446, 446, 446, 482, 482, 555, 555, 555, 555, 558, 558], "L": [37, 37, 48, 48, 52, 52, 62, 62, 66, 66, 69, 69, 70, 70, 98, 98, 103, 103, 131, 131, 136, 136, 149, 149, 157, 157, 195, 195, 203, 203, 223, 223, 229, 229, 267, 267, 285, 285, 292, 292, 341, 341, 355, 355, 368, 368, 397, 397, 445, 445, 465, 465, 490, 490, 516, 516, 558, 558, 595, 595]}, "dispersion_cm-1": {"(ζ, 0, 0)": {"ζ = 0": [0, 0, 0, 17, 57, 58, 64, 66, 70, 71, 79, 82, 85, 89, 102, 108, 108, 110, 113, 121, 133, 138, 139, 139, 159, 168, 169, 186, 210, 215, 240, 244, 244, 254, 254, 258, 284, 296, 297, 311, 326, 337, 338, 348, 348, 355, 383, 441, 457, 461, 461, 463, 480, 508, 510, 543, 545, 560, 566, 612], "ζ = 1/4": [15, 22, 22, 36, 56, 57, 59, 65, 68, 72, 77, 80, 84, 94, 99, 103, 107, 114, 119, 121, 132, 135, 138, 141, 158, 162, 164, 187, 209, 216, 229, 237, 249, 255, 258, 273, 285, 293, 296, 312, 327, 334, 341, 345, 350, 353, 381, 431, 440, 449, 461, 465, 497, 500, 521, 545, 552, 559, 568, 611], "ζ = 1/2": [15, 37, 38, 47, 49, 52, 59, 62, 69, 74, 74, 80, 83, 92, 96, 102, 110, 113, 121, 123, 131, 131, 136, 143, 154, 159, 164, 188, 206, 206, 225, 232, 255, 256, 268, 281, 285, 290, 295, 312, 328, 335, 335, 343, 348, 360, 379, 418, 423, 446, 461, 466, 497, 506, 532, 544, 546, 566, 572, 609]}, "(ζ, ζ, 0)": {"ζ = 0": [0, 0, 0, 17, 57, 58, 64, 66, 70, 71, 79, 82, 85, 89, 102, 108, 108, 110, 113, 121, 133, 138, 139, 139, 159, 168, 169, 186, 210, 215, 240, 244, 244, 254, 254, 258, 284, 296, 297, 311, 326, 337, 338, 348, 348, 355, 383, 441, 457, 461, 461, 463, 480, 508, 510, 543, 545, 560, 566, 612], "ζ = 1/3*": [25, 42, 44, 44, 53, 53, 61, 65, 65, 65, 75, 75, 88, 88, 98, 98, 111, 112, 123, 123, 131, 131, 134, 143, 153, 153, 184, 188, 188, 206, 228, 228, 256, 256, 273, 286, 286, 289, 289, 312, 331, 331, 333, 345, 357, 357, 378, 406, 426, 453, 453, 466, 492, 515, 537, 537, 551, 551, 597, 597], "ζ = 1/2": [15, 37, 38, 47, 49, 52, 59, 62, 69, 74, 74, 80, 83, 92, 96, 102, 110, 113, 121, 123, 131, 131, 136, 143, 154, 159, 164, 188, 206, 206, 225, 232, 255, 256, 268, 281, 285, 290, 295, 312, 328, 335, 335, 343, 348, 360, 379, 418, 423, 446, 461, 466, 497, 506, 532, 544, 546, 566, 572, 609]}, "(0, 0, ζ)": {"ζ = 0": [0, 0, 0, 17, 57, 57, 64, 64, 70, 70, 79, 79, 89, 89, 102, 108, 108, 110, 110, 125, 133, 139, 139, 141, 159, 159, 169, 169, 210, 210, 240, 244, 244, 254, 254, 284, 284, 297, 297, 326, 326, 330, 338, 348, 348, 368, 427, 441, 441, 457, 461, 461, 467, 480, 543, 543, 557, 560, 566, 566], "ζ = 1/4*": [23, 23, 42, 43, 53, 53, 56, 56, 67, 67, 72, 72, 82, 82, 87, 89, 106, 111, 135, 135, 138, 138, 139, 152, 156, 156, 166, 166, 215, 215, 225, 233, 238, 238, 266, 276, 276, 291, 291, 320, 342, 342, 342, 358, 358, 364, 428, 440, 440, 444, 457, 457, 473, 485, 547, 547, 557, 559, 563, 563], "ζ = 1/2": [35, 35, 35, 35, 55, 55, 55, 55, 59, 59, 71, 71, 71, 71, 86, 86, 103, 103, 135, 135, 135, 135, 156, 156, 159, 159, 159, 159, 218, 218, 223, 223, 223, 223, 280, 280, 280, 280, 295, 295, 353, 353, 361, 361, 361, 361, 431, 431, 446, 446, 446, 446, 482, 482, 555, 555, 555, 555, 558, 558]}}, "density_of_states": {"bin_width_cm-1": 40, "percent_of_modes": [4, 18, 8, 12, 5, 8, 6, 6, 8, 4, 2, 7, 4, 5, 4, 1]}, "mean_frequency_cm-1": 247, "mean_frequency_by_element_cm-1": {"Bi": 104, "O": 342}, "debye_temperature_of_the_mean_frequency_K": 474, "widest_gap_cm-1": 0, "zero_point_energy_meV_per_atom": 45.9, "vibrational_free_energy_meV_per_atom": {"50 K": 45, "100 K": 41, "200 K": 24, "298 K": -3, "600 K": -124, "1000 K": -342}, "vibrational_entropy_J_per_K_mol_atoms": {"50 K": 4.6, "100 K": 11.1, "200 K": 21.8, "298 K": 29.9, "600 K": 45.9, "1000 K": 58.3}, "isochoric_heat_capacity_J_per_K_mol_atoms": {"50 K": 6.8, "100 K": 12.3, "200 K": 18.6, "298 K": 21.4, "600 K": 23.9, "1000 K": 24.6}, "isochoric_specific_heat_at_298_K_J_per_g_K": 0.23, "mean_on_site_force_constant_N_per_m": {"Bi": 208, "O": 129}, "rms_displacement_along_one_axis_at_298_K_Å": null, "rms_displacement_along_one_axis_at_0_K_Å": null, "rms_displacement_by_axis_at_298_K_Å": null}, "measured": ["Measured on Bi2O3 (α, P21/c): Debye temperature 316 K.", "Measured on Bi2O3 (monoclinic, P21/c): heat capacity 113.5 J/(mol K), or 22.7 J/(K·mol of atoms) (298 K).", "Measured on Bi2O3 (monoclinic, P21/c): heat capacity 113.5 J/(mol K) (298 K).", "Measured on Bi2O3 (P21/c): heat capacity 22.8 J/(K·mol of atoms) (298 K).", "Measured on Bi2O3 (P21/c): standard entropy 30.2 J/(K·mol of atoms) (298 K).", "Measured on Bi2O3 (P21/c): standard entropy 151.5 J/(mol K) (298.15 K).", "Measured on Bi2O3 (P21/c): standard entropy 152 J/(mol K), or 30.3 J/(K·mol of atoms) (298.15 K, evaluated compilation)."], "structure": {"cell": {"a": 7.803, "c": 6.087}, "sites": [["Bi", "2b", "1/3", "2/3", 0], ["Bi", "6c", 0.1435, 0.3413, 0.4979], ["O", "6c", 0.0807, 0.4922, 0.8005], ["O", "6c", 0.116, 0.867, 0.1173]], "relaxed_in": "r²SCAN", "starting_structure": "a calculated one from the Materials Project"}, "ground_state": {"method": "r²SCAN", "program": "dft", "energy_above_hull_meV_per_atom": 35, "magnetic_order": "none"}, "notes_on_the_results": {"notes": ["No mode is imaginary at the wavevectors that were calculated. Between them the interpolation dips to 7i cm⁻¹ in a few modes, which is probably its own error. Calculated directly at q = (1/4, 0, 0), where it gave 7i, the lowest mode is 15 cm⁻¹.", "The zone's boundary is listed only where a wave doubles the cell. The softest mode there has 90% of its kinetic energy on Bi and 10% on O. O moves furthest.", "The spectrum has no gap wider than 6 cm⁻¹.", "The displacements are unsettled and may be far off, and the sums at 50 to 200 K are less sure than the rest, since they rest on the longest waves, which the interpolation makes too soft.", "The dispersion's lines are in the reciprocal axes of the conventional cell, and run from Γ up to the wave that doubles the primitive cell. A point with * is interpolated, which is least sure for the lowest branches, and can make a real mode imaginary. At ζ = 0 the longitudinal modes have their shift for that direction. Here the interpolation may well make the lowest modes too soft.", "The remaining notes are on the crystal's structure and ground state.", "The crystal lies 35 meV per atom above another structure of this formula, a measured one (COD 1526458) in space group P2_1/c.", "Without spin–orbit coupling, a wide gap in r²SCAN of an oxide of Bi is typically within about 10% of the measured edge of absorption."]}, "run_times": {"this_property": ["r²SCAN single point, 2 runs (20 atoms): 26 s (96 k-points) and 28 s (80 k-points) on 4 vCPUs (AMD EPYC).", "r²SCAN single point, 122 runs: from 18 s (20 atoms, 96 k-points) to 3.0 min (80 atoms, 20 k-points) on 16 vCPUs, summing to 2.4 h.", "r²SCAN DFPT permittivity and Born charges with their ground state (20 atoms, 80 k-points, further k-points of its own for the field's response): 43 s on 16 vCPUs (AMD EPYC).", "phonopy, phonon spectrum and thermal properties from given force constants (20 atoms): 5 s on 4 vCPUs (AMD EPYC).", "phonopy, phonon density of states from given force constants (20 atoms): 5 s on 4 vCPUs (Intel Xeon).", "phonopy, phonon dispersion from given force constants (20 atoms): 2 s on 4 vCPUs (Intel Xeon).", "Together these used 39 vCPU-hours."]}}